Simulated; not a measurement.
{"material": "amorphous Si₈₉B₁₁ oxynitride with 62% N", "nominal_atomic_percent": {"B": 4.43, "N": 37.05, "O": 22.71, "Si": 35.82}, "how_its_cells_were_made": "The learned potential PET-MAD-S 1.6 cooled 6 melts of about 98 atoms (starting temperature 4000 to 4300 K) at 110 to 120 K/ps, with its pressure corrected to DFT's, to 45% of their starting temperature, and then to 300 K in a few ps. VASP, in r²SCAN+rVV10 without spin, then relaxed each glass's atoms and volume at 0 K. Springs kept the hot anions from pairing. So fast a quench leaves more disorder than a real glass has, and the composition may really crystallise or unmix.", "caution": "Some of these results are doubtful; see the notes after them.", "cell": "Number 3 of 6. One cell's values scatter about the glass's.", "atoms_in_the_cell": {"B": 4, "N": 36, "O": 22, "Si": 35}, "structure": {"method": "A learned potential's quench, last relaxed in r²SCAN+rVV10 by our DFT code.", "cubic_cell_side_angstrom": 10.207, "positions_angstrom": {"B": [[3.19, 6.53, 1.0], [6.88, 2.04, 5.87], [2.79, 1.8, 6.01], [2.68, 7.27, 3.42]], "N": [[4.09, 10.2, 3.34], [0.99, 3.3, 9.18], [1.68, 7.86, 8.78], [9.03, 4.55, 0.64], [0.56, 0.25, 9.17], [4.8, 2.44, 2.28], [9.5, 6.86, 7.03], [9.29, 8.03, 9.58], [6.0, 4.46, 0.72], [7.32, 2.37, 1.26], [8.31, 8.1, 4.82], [5.21, 9.36, 5.79], [3.26, 2.26, 4.78], [0.7, 4.25, 2.56], [2.38, 1.55, 7.23], [5.63, 5.35, 8.26], [6.78, 7.71, 7.35], [9.93, 1.8, 7.12], [8.76, 9.54, 7.44], [4.16, 6.69, 10.12], [3.41, 7.44, 2.18], [3.78, 3.72, 9.63], [5.43, 9.37, 0.96], [7.54, 3.68, 3.26], [2.77, 5.43, 8.1], [1.3, 6.8, 3.34], [5.65, 8.27, 3.6], [8.12, 0.11, 0.16], [2.05, 5.6, 0.71], [8.83, 4.29, 7.69], [7.81, 8.31, 1.94], [9.8, 4.78, 4.92], [6.83, 0.44, 2.96], [5.05, 4.52, 4.15], [7.31, 5.49, 5.78], [8.01, 2.85, 5.6]], "O": [[10.0, 1.9, 1.24], [3.18, 9.96, 9.84], [6.92, 1.84, 7.25], [4.12, 7.98, 7.75], [2.4, 4.81, 4.79], [5.98, 1.57, 4.91], [7.08, 6.67, 10.2], [2.12, 1.81, 2.36], [0.21, 5.63, 9.27], [10.13, 9.19, 3.01], [8.69, 2.52, 9.23], [4.25, 3.76, 6.61], [1.34, 8.74, 1.07], [5.14, 1.64, 10.0], [8.71, 0.43, 5.01], [3.13, 7.73, 4.61], [10.04, 2.23, 3.82], [9.75, 6.77, 1.57], [5.6, 9.93, 8.54], [7.18, 6.1, 3.19], [0.47, 9.5, 5.6], [4.97, 6.56, 5.85]], "Si": [[3.53, 1.62, 3.16], [1.04, 1.76, 8.24], [3.81, 3.96, 5.03], [8.96, 3.34, 4.34], [7.55, 4.05, 1.41], [8.3, 8.06, 6.65], [9.16, 9.66, 9.12], [4.78, 0.09, 9.87], [8.59, 1.71, 0.45], [6.2, 6.17, 6.87], [9.49, 9.31, 4.46], [5.64, 10.2, 4.28], [9.64, 0.35, 6.38], [1.7, 9.3, 9.76], [2.24, 4.49, 9.5], [6.61, 4.93, 4.24], [0.13, 7.09, 8.54], [5.47, 8.84, 7.39], [4.9, 3.05, 0.59], [8.36, 7.38, 0.63], [5.68, 5.85, 9.93], [9.6, 4.09, 9.2], [0.36, 5.27, 1.22], [0.61, 7.95, 2.25], [7.05, 9.77, 1.46], [8.41, 2.66, 7.32], [0.66, 2.52, 2.45], [8.96, 5.34, 6.35], [1.02, 5.17, 4.01], [7.3, 7.68, 3.46], [4.68, 7.9, 5.03], [4.19, 4.43, 8.06], [6.5, 2.12, 2.76], [4.52, 8.82, 2.32], [3.18, 7.0, 8.63]]}}, "density": {"method": "The volume that VASP's r²SCAN+rVV10 gave after the learned potential's quench.", "known_error": "It was 4% from the measured density (root mean square) in 45 oxide glasses and dense films.", "g_per_cm3": 2.94}, "thermal_conductivity": {"method": "Calculated by the harmonic theory of Allen and Feldman, in r²SCAN+rVV10 without spin, by our plane-wave PAW DFT code. That relaxed the cell's atoms again at its volume, to 0.003 eV/Å, and found its force constants by perturbation theory, at 500 eV and Γ. They were interpolated to 4×4×4 wavevectors, with the long-ranged forces of the Born charges. A mode's diffusivity sums its couplings to the others by the heat flux, and we gave that sum's delta function a Gaussian's standard deviation of 1.9 meV, which is four spacings of the lower half of the modes. The modes have Bose–Einstein statistics, and the structure is frozen at every temperature. Anharmonicity, the long free paths of sound waves, any electrons' heat and a film's interfaces are left out.", "known_error": "It usually reads low, and it failed its check on films. For about 55 bulk oxide glasses at room temperature, it gave a median 0.8 of the measured value, and 0.65 to 1.1 for eight in ten. About a quarter of those were measured as diffusivities, which we multiplied by our own heat capacities. For 19 oxide and nitride films the median was 0.8 too, but that range was 0.5 to 1.6, and it predicted the changes between one laboratory's films no better than assuming none. In–Zn and In–Ga–Zn oxides read 0.45 to 0.75, and no oxide of Hf or Zr could be checked. Other temperatures are nearly unchecked, and the cold values can be much lower still, as Si₃N₄'s was at 100 K.", "cautions": ["Some of these results are doubtful; see the notes after them."], "at_300_k_w_per_m_k": 1.27, "along_x_y_and_z_at_300_k_w_per_m_k": [1.28, 1.22, 1.31], "by_temperature_w_per_m_k": {"100 K": 0.464, "150 K": 0.751, "200 K": 0.974, "250 K": 1.14, "300 K": 1.27, "400 K": 1.44, "500 K": 1.55, "600 K": 1.62}, "notes_on_the_results": {"cautions": ["In this cell, halving or doubling the Gaussian changes the value at 100 K by 13%."]}}, "dielectric_response": {"method": "Perturbation theory in r²SCAN+rVV10 by our DFT code, on a shifted 2×2×2 mesh, with the ions' part from the harmonic modes at Γ. One soft mode can dominate that part in a cell.", "known_error": "These weren't themselves checked against measurements. In 356 oxide cells both constants were a median 2% above those of a method in VASP, whose static constant erred by about 25% against measured oxides. That one was 1.6 to 1.8 times too high for five of nine films with much La or Zr, and only 0.4 to 0.6 of the four highest measured constants, those of Nb₂O₅, SrTa₂O₆, LaLuO₃ and a bismuth borate.", "electronic_dielectric_constant": 3.5, "static_dielectric_constant": 7.37, "mean_born_charges_e": {"B": 2.02, "N": -2.3, "O": -1.94, "Si": 3.35}}, "notes_on_the_results": {"caution": ["In this cell, as last relaxed in r²SCAN+rVV10 by our DFT code, boron has only two neighbours within 2 Å at 1 of 4 sites. The learned potential's fast quench often leaves such atoms, which a real glass needn't have. In r²SCAN+rVV10, cells with them typically have a harmonic mode at 1,800 to 2,100 cm⁻¹, which cells without them lack."]}, "run_times": ["r²SCAN+rVV10 relaxation, perturbation theory with a field and Allen–Feldman sums in our DFT code (97 atoms): 298 s on 16 vCPUs (AMD EPYC)."]}